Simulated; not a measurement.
{"material": "amorphous Zn₅₀In₄₀Sn₁₀ oxide", "nominal_atomic_percent": {"In": 17.39, "O": 56.52, "Sn": 4.35, "Zn": 21.74}, "how_its_cells_were_made": "The learned potential PET-MAD-S 1.6 cooled 6 melts of about 100 atoms (starting temperature 2800 to 3200 K) at 61 to 200 K/ps, with its pressure corrected to DFT's, to 45% of their starting temperature, and then to 300 K in a few ps. VASP, in r²SCAN+rVV10 without spin, then relaxed each glass's atoms and volume at 0 K. Springs kept the hot anions from pairing. So fast a quench leaves more disorder than a real glass has, and the composition may really crystallise or unmix.", "cells": 6, "density": {"method": "The volume that VASP's r²SCAN+rVV10 gave after the learned potential's quench.", "known_error": "It was 4% from the measured density (root mean square) in 45 oxide glasses and dense films.", "g_per_cm3": 6.28}, "thermal_conductivity": {"method": "Calculated by the harmonic theory of Allen and Feldman, in r²SCAN+rVV10 without spin, by our plane-wave PAW DFT code. That relaxed each cell's atoms again at its volume, to 0.003 eV/Å, and found its force constants by perturbation theory, at 500 eV and Γ. They were interpolated to 4×4×4 wavevectors, with the long-ranged forces of the Born charges. A mode's diffusivity sums its couplings to the others by the heat flux, and we gave that sum's delta function a Gaussian's standard deviation of 0.94 to 1 meV, which is four spacings of the lower half of the modes. The modes have Bose–Einstein statistics, and the structure is frozen at every temperature. Anharmonicity, the long free paths of sound waves, any electrons' heat and a film's interfaces are left out.", "known_error": "It usually reads low, and it failed its check on films. For about 55 bulk oxide glasses at room temperature, it gave a median 0.8 of the measured value, and 0.65 to 1.1 for eight in ten. About a quarter of those were measured as diffusivities, which we multiplied by our own heat capacities. For 19 oxide and nitride films the median was 0.8 too, but that range was 0.5 to 1.6, and it predicted the changes between one laboratory's films no better than assuming none. In–Zn and In–Ga–Zn oxides read 0.45 to 0.75, and no oxide of Hf or Zr could be checked. Other temperatures are nearly unchecked, and the cold values can be much lower still, as Si₃N₄'s was at 100 K.", "numerical_tests": "In tests on three to fourteen oxide cells each, other k-points, a higher cutoff or HSE06 moved the value at 300 K by under 2%. Twice the atoms moved Al₂O₃'s by 2%, and SiO₂'s by −1 ± 8%. VASP's force constants, with our own sum, agreed within 3% in two cells.", "cautions": ["Some of these results are doubtful; see the notes after them."], "at_300_k_w_per_m_k": 0.771, "its_standard_error_over_the_cells": 0.01, "by_cell_at_300_k_w_per_m_k": {"1": 0.776, "2": 0.802, "3": 0.777, "4": 0.756, "5": 0.793, "6": 0.719}, "thermal_diffusivity_at_300_k_mm2_per_s": 0.298, "by_temperature_w_per_m_k": {"100 K": 0.449, "150 K": 0.58, "200 K": 0.669, "250 K": 0.73, "300 K": 0.771, "400 K": 0.819, "500 K": 0.846, "600 K": 0.861}, "notes_on_the_results": {"cautions": ["In cell 2, the Bragg reflections are near or over our limit for a glass, so there may be some crystalline order."]}}, "minimum_thermal_conductivity": {"method": "Cahill and Pohl's formula, for comparison, with the speeds of sound from Voigt's averages of VASP's r²SCAN+rVV10 elastic constants. For those a learned potential proposed how the ions follow a strain.", "known_error": "For about 75 oxides and nitrides, the value at 300 K was a median 1.0 times the measured one, and 0.7 to 1.6 for eight in ten. Such cells' Young's moduli average about a fifth under the measured ones, so the speeds are probably a tenth low.", "longitudinal_and_transverse_speeds_km_per_s": [4.83, 2.43], "at_300_k_w_per_m_k": 0.89, "at_high_temperature_w_per_m_k": 0.99}, "thermodynamics": {"method": "Our harmonic sums over the same r²SCAN+rVV10 modes of our DFT code, at constant volume.", "known_error": "They weren't checked against measurements. They leave out anharmonicity, expansion, the glass transition and the configurational entropy.", "heat_capacity_j_per_g_k": {"100 K": 0.192, "150 K": 0.274, "200 K": 0.336, "250 K": 0.38, "300 K": 0.412, "400 K": 0.45, "500 K": 0.471, "600 K": 0.484}, "vibrational_entropy_at_300_k_j_per_k_and_mole_of_atoms": 22.9, "zero_point_energy_mev_per_atom": 59.4}, "vibrations": {"method": "Our sums over the same harmonic r²SCAN+rVV10 modes and Allen–Feldman diffusivities of our DFT code, with the cells pooled. A participation ratio is 1 where all atoms share a mode's energy equally.", "known_error": "They weren't checked against measurements. In four cells of various glasses, VASP's wavenumbers agreed within about 5 cm⁻¹ (root mean square). So small a cell describes the lowest band poorly, and overstates a localised mode's participation ratio.", "columns": ["per cent of the modes", "their mean diffusivity in mm²/s", "per cent of the conductivity at 300 K", "their mean participation ratio at Γ", "per cent of the infrared intensity at Γ, by the Born charges of every cell"], "by_wavenumber_per_cm": {"0 to 50": [2.1, 0.766, 6.8, 0.21, 0.4], "50 to 100": [10.6, 0.428, 18.9, 0.29, 1.4], "100 to 150": [13.4, 0.379, 20.8, 0.33, 2.2], "150 to 200": [9.7, 0.357, 13.7, 0.37, 3.5], "200 to 250": [8.6, 0.26, 8.5, 0.37, 5.3], "250 to 300": [6.7, 0.174, 4.3, 0.31, 8.0], "300 to 350": [6.7, 0.187, 4.3, 0.25, 13.7], "350 to 400": [6.2, 0.217, 4.4, 0.25, 17.1], "400 to 450": [6.5, 0.254, 5.0, 0.26, 17.6], "450 to 500": [6.6, 0.257, 4.7, 0.26, 11.2], "500 to 550": [7.0, 0.217, 3.9, 0.25, 7.9], "550 to 600": [6.5, 0.191, 2.9, 0.21, 4.7], "600 to 650": [4.9, 0.13, 1.3, 0.14, 3.6], "650 to 700": [3.0, 0.075, 0.4, 0.07, 2.3], "700 to 750": [1.2, 0.023, 0.0, 0.03, 0.7], "750 to 800": [0.2, 0.008, 0.0, 0.01, 0.2], "800 to 850": [0.1, 0.006, 0.0, 0.01, 0.1]}}, "dielectric_response": {"method": "Perturbation theory in r²SCAN+rVV10 by our DFT code, on a shifted 2×2×2 mesh, with the ions' part from the harmonic modes at Γ. One soft mode can dominate that part in a cell, so these are medians over every cell.", "known_error": "These weren't themselves checked against measurements. In 356 oxide cells both constants were a median 2% above those of a method in VASP, whose static constant erred by about 25% against measured oxides. That one was 1.6 to 1.8 times too high for five of nine films with much La or Zr, and only 0.4 to 0.6 of the four highest measured constants, those of Nb₂O₅, SrTa₂O₆, LaLuO₃ and a bismuth borate.", "electronic_dielectric_constant": 4.44, "static_dielectric_constant": 15.9, "mean_born_charges_e": {"In": 3.22, "O": -2.11, "Sn": 3.93, "Zn": 2.12}}, "notes_on_the_results": {"remarks": ["2 of the 6 melts showed Bragg peaks at first, and ended amorphous only when cooled again, faster."]}, "run_times": ["r²SCAN+rVV10 relaxation, perturbation theory with a field and Allen–Feldman sums in our DFT code, 6 runs (97 to 101 atoms): 553 to 803 s each on 16 vCPUs (AMD EPYC)."]}